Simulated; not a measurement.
{"material": "amorphous SiO₂/largely crystalline HfO₂ with an oxide layer of Po, at 3.6×10¹⁴ cations/cm²", "family": "thinner and thicker dipole layers between amorphous silica and largely crystalline hafnia", "design": {"dopant": "Po", "codopant": null, "share": 50, "cations": 4}, "added_cations_1e14_per_cm2": {"Po": 3.63}, "method": "Learned potentials made this structure. NEP89 quenched the two films, and PET-MAD relaxed them, and then, with every mass set to 25 u, melted the middle of the stack at 5000 K, held it at 3200 K for 4.5 ps, cooled it to 1400 K in 9 ps and then to 100 K, and relaxed it. r²SCAN at 500 eV (PAW, Γ point, dipole correction) then relaxed it for up to 12 steps, towards 0.12 eV/Å. Atoms tagged 0 stayed where the potentials put them, and those tagged 2 moved as one body. The undoped stacks' and crystalline oxides' values were calculated beforehand in the DFT code, with the same PAW files. A threshold shift is the vacuum step of a blank, which is the same stack with a layer of HfO₂, less this stack's. The blank's layer has as many cations as this one. What HSE06 adds to the blank is taken from a blank with eight. No cell was tested for whether bonds still join the silica to the hafnia.", "check_against_measurements": "At this dose the method failed its check. With La, Al and Y, mean shifts from the blank were 0.165 V off, where predicting no shift gives 0.166, though the three came out in the measured order. From the stack with no layer, which wasn't the check's zero, they were 0.05 V off. The measured values were interpolated or scaled from other doses, and the other elements and quantities are unchecked at this one. No measured shift was compared for Po.", "limits": "There is no silicon channel, gate metal or fixed charge, and the layer was put at the interface by hand. The potentials have no explicit long-range electrostatics. PET-MAD's energies favour large dipoles more than r²SCAN's do, so it probably exaggerates differences between layers. The slab's free faces can set its gap. The melt's height is fixed by an assumed volume for each oxide, which the added thickness mostly repeats.", "note": "This is one small glass. Its step scatters from glass to glass by 0.6 to 1.2 V, depending on the layer, so only the mean of many is a prediction. A state's shares are as the DFT code divides it among the atoms, and another division would give other shares.", "zero_of_the_shifts": "The blank only adds HfO₂ to HfO₂, which should shift nothing, yet its vacuum step lies 0.21 ± 0.05 V from that of the stack with no layer, for an unknown cause. So the zero of these shifts is unsure by about that much, and those from the blank were mostly more negative than the measured ones.", "threshold_shift_of_all_cells_V": {"mean": -0.795, "standard_error": 0.072, "cells": 125, "mean_from_the_stack_with_no_layer": -0.567}, "r2SCAN": {"vacuum_step_hafnia_less_silica_eV": 0.159, "slab_gap_eV": 1.828, "highest_filled_state_shares": {"O": 0.96, "Si": 0.0, "Hf": 0.04, "Po": 0.0}, "lowest_empty_state_shares": {"O": 0.44, "Si": 0.02, "Hf": 0.01, "Po": 0.53}, "threshold_shift_V": -1.145, "largest_force_left_eV_per_angstrom": 0.119, "dopants": {"Po": {"effective_coordination_number": 3.12, "oxygen_bond_angstrom": 2.032, "share_of_its_oxygens_on_Si": 0.38, "share_of_its_oxygens_on_Hf": 0.69}}, "Si_O_Si_bridges": 42, "oxygens_on_one_Si": 13, "O_O_bonds": 0}, "structure_from_the_learned_potentials": {"cell_angstrom": [10.5, 10.5, 28.0], "elements": "O O Si O O O O O O Si Si O Si Si Si O O O Si O O O Si O O O Si Si O O Si O O O Si O Si O O Si O O O O O Si O Si O Si Si O O Si Si Si O O O O O Si O O O O Si Si O O O O Hf Hf O Hf O O Hf O Hf O O Hf Hf O Hf O Hf O O O O O O Hf O O O O O Hf O Hf O O Hf Hf O O Hf O O O O O O O O O Hf O O O O Hf O O Hf Hf Hf O O Hf O Hf Hf O O O O O Hf O Po O O Po O Po O O O Po O O", "tags": "100001000111110101000100000111101001000111011101100111001001000100101010111212121111222121222211111122111121212122212122121122121111222222221122111111111111", "positions_angstrom": [[5.175, 4.252, 10.126], [2.27, 1.735, 8.365], [4.449, 5.534, 6.168], [8.019, 7.15, 5.175], [8.524, 3.012, 6.4], [8.569, 4.113, 11.083], [5.318, 6.712, 5.427], [0.569, 9.319, 8.615], [6.514, 10.289, 7.665], [2.9, 0.816, 9.639], [2.265, 8.943, 11.232], [7.705, 4.839, 14.732], [0.596, 2.581, 13.954], [2.076, 8.122, 14.167], [6.81, 8.898, 8.483], [0.71, 8.147, 15.008], [5.598, 1.404, 5.802], [8.343, 9.04, 9.135], [6.651, 0.181, 6.067], [6.735, 7.722, 7.373], [9.37, 0.597, 7.819], [1.926, 0.015, 10.8], [8.494, 4.187, 7.512], [1.124, 5.967, 8.291], [9.398, 8.479, 6.866], [2.342, 7.92, 7.144], [1.857, 1.486, 6.778], [9.892, 4.078, 10.082], [4.489, 0.686, 10.142], [3.882, 8.864, 11.383], [5.738, 1.161, 12.902], [7.057, 4.287, 8.213], [3.048, 2.539, 10.688], [2.818, 5.676, 6.074], [5.484, 4.293, 8.557], [5.317, 4.482, 15.009], [4.62, 2.615, 6.3], [8.17, 0.663, 5.63], [8.886, 5.684, 7.096], [6.313, 5.588, 14.316], [1.621, 8.508, 12.639], [5.608, 2.427, 11.904], [1.88, 10.378, 6.546], [3.559, 4.124, 12.319], [7.334, 1.404, 13.413], [1.272, 6.242, 9.878], [4.791, 5.529, 7.763], [2.023, 3.754, 11.464], [10.19, 1.492, 13.108], [1.972, 9.331, 7.779], [1.638, 6.504, 6.824], [9.184, 10.073, 16.72], [2.837, 6.65, 14.267], [4.459, 3.33, 11.258], [9.27, 1.555, 6.496], [6.573, 7.714, 5.753], [1.702, 7.743, 10.245], [0.367, 1.914, 6.219], [4.869, 4.063, 5.568], [5.876, 8.798, 9.772], [4.868, 2.918, 7.902], [9.285, 6.987, 6.214], [3.149, 9.836, 8.771], [4.606, 1.038, 13.979], [9.59, 3.572, 8.54], [6.321, 9.27, 5.281], [5.036, 9.787, 10.75], [9.541, 9.507, 8.122], [4.775, 7.022, 17.752], [3.066, 2.214, 5.98], [1.252, 3.668, 12.931], [0.346, 6.641, 5.822], [4.805, 1.809, 18.549], [5.845, 8.314, 16.504], [9.645, 8.359, 18.688], [3.178, 0.703, 21.288], [4.175, 1.651, 16.725], [8.428, 9.794, 20.809], [3.186, 0.532, 15.442], [6.677, 7.39, 22.822], [7.052, 3.644, 16.309], [6.06, 10.328, 11.937], [10.056, 0.622, 19.142], [8.135, 0.22, 15.18], [10.178, 5.95, 21.299], [3.174, 4.576, 22.772], [8.432, 3.286, 22.395], [8.509, 4.755, 17.109], [4.93, 8.537, 22.393], [5.987, 3.475, 17.949], [1.43, 7.066, 21.006], [4.927, 1.821, 21.002], [4.929, 7.069, 21.004], [3.176, 9.827, 22.756], [8.808, 9.722, 13.389], [8.574, 6.564, 18.375], [9.601, 6.032, 13.434], [6.483, 5.739, 12.692], [7.229, 8.367, 17.927], [10.32, 5.741, 19.048], [10.177, 7.389, 22.822], [3.178, 5.95, 21.299], [4.252, 9.456, 17.109], [1.342, 1.176, 18.466], [7.712, 1.892, 16.084], [1.818, 7.708, 17.652], [6.677, 5.953, 21.296], [9.673, 5.322, 15.426], [10.182, 2.136, 22.815], [1.5, 10.467, 16.891], [8.428, 8.54, 22.394], [1.796, 1.775, 14.674], [8.433, 4.545, 20.816], [1.432, 1.82, 20.997], [1.424, 9.792, 20.808], [6.659, 0.669, 19.074], [6.68, 9.832, 22.765], [10.112, 3.395, 14.908], [4.934, 9.793, 20.81], [10.183, 4.578, 22.773], [0.221, 8.627, 16.876], [3.178, 2.133, 22.822], [3.423, 4.91, 17.037], [1.057, 3.007, 17.993], [4.924, 4.542, 20.816], [4.928, 3.286, 22.397], [2.186, 5.191, 10.646], [6.679, 4.579, 22.767], [4.854, 5.034, 18.679], [8.345, 9.967, 18.681], [1.555, 4.856, 18.356], [3.644, 3.361, 18.985], [8.427, 7.069, 21.005], [10.18, 0.701, 21.289], [6.678, 2.139, 22.818], [1.428, 8.536, 22.393], [6.678, 0.704, 21.29], [3.181, 7.386, 22.825], [10.178, 9.83, 22.764], [8.43, 1.82, 21.002], [3.08, 5.992, 19.27], [3.176, 0.662, 19.179], [1.431, 3.285, 22.395], [1.428, 4.541, 20.814], [8.745, 0.636, 12.046], [6.507, 9.841, 15.435], [1.067, 5.256, 16.247], [8.385, 6.068, 11.894], [9.344, 7.057, 16.503], [3.435, 8.318, 18.651], [0.619, 3.213, 10.607], [3.137, 9.216, 14.645], [10.22, 5.737, 10.261], [2.909, 4.787, 15.118], [6.737, 5.87, 19.146], [6.128, 6.992, 15.053]]}, "structure_after_r2SCAN": {"cell_angstrom": [10.5, 10.5, 28.0], "elements": "O O Si O O O O O O Si Si O Si Si Si O O O Si O O O Si O O O Si Si O O Si O O O Si O Si O O Si O O O O O Si O Si O Si Si O O Si Si Si O O O O O Si O O O O Si Si O O O O Hf Hf O Hf O O Hf O Hf O O Hf Hf O Hf O Hf O O O O O O Hf O O O O O Hf O Hf O O Hf Hf O O Hf O O O O O O O O O Hf O O O O Hf O O Hf Hf Hf O O Hf O Hf Hf O O O O O Hf O Po O O Po O Po O O O Po O O", "tags": "100001000111110101000100000111101001000111011101100111001001000100101010111212121111222121222211111122111121212122212122121122121111222222221122111111111111", "positions_angstrom": [[5.185, 4.208, 10.126], [2.27, 1.735, 8.365], [4.449, 5.534, 6.168], [8.019, 7.15, 5.175], [8.524, 3.012, 6.4], [8.636, 4.075, 11.129], [5.318, 6.712, 5.427], [0.569, 9.319, 8.615], [6.514, 10.289, 7.665], [2.926, 0.818, 9.647], [2.287, 8.924, 11.236], [7.888, 4.788, 14.708], [0.773, 2.502, 14.109], [2.174, 8.142, 14.164], [6.81, 8.898, 8.483], [0.827, 8.208, 15.031], [5.598, 1.404, 5.802], [8.343, 9.043, 9.127], [6.651, 0.181, 6.067], [6.735, 7.722, 7.373], [9.37, 0.597, 7.819], [1.939, 0.001, 10.802], [8.494, 4.187, 7.512], [1.124, 5.967, 8.291], [9.398, 8.479, 6.866], [2.342, 7.92, 7.144], [1.857, 1.486, 6.778], [9.917, 4.056, 10.083], [4.528, 0.644, 10.115], [3.9, 8.841, 11.367], [5.894, 1.094, 12.884], [7.057, 4.287, 8.213], [3.082, 2.459, 10.634], [2.818, 5.676, 6.074], [5.484, 4.293, 8.557], [5.487, 4.432, 15.042], [4.62, 2.615, 6.3], [8.17, 0.663, 5.63], [8.886, 5.684, 7.096], [6.467, 5.535, 14.356], [1.652, 8.509, 12.644], [5.653, 2.367, 11.9], [1.88, 10.378, 6.546], [3.557, 4.021, 12.287], [7.51, 1.365, 13.3], [1.296, 6.209, 9.887], [4.791, 5.529, 7.763], [2.048, 3.656, 11.434], [10.193, 1.294, 13.625], [1.972, 9.331, 7.779], [1.638, 6.504, 6.824], [9.432, 10.125, 16.72], [2.882, 6.643, 14.242], [4.497, 3.246, 11.25], [9.27, 1.555, 6.496], [6.573, 7.714, 5.753], [1.722, 7.711, 10.252], [0.367, 1.914, 6.219], [4.869, 4.063, 5.568], [5.87, 8.753, 9.753], [4.868, 2.918, 7.902], [9.285, 6.987, 6.214], [3.149, 9.836, 8.771], [4.842, 0.978, 14.04], [9.59, 3.572, 8.54], [6.321, 9.27, 5.281], [5.07, 9.756, 10.756], [9.541, 9.507, 8.122], [5.02, 7.077, 17.733], [3.066, 2.214, 5.98], [1.257, 3.391, 12.849], [0.346, 6.641, 5.822], [5.023, 1.883, 18.586], [6.116, 8.359, 16.476], [9.863, 8.394, 18.707], [3.402, 0.75, 21.283], [4.43, 1.689, 16.75], [8.652, 9.842, 20.804], [3.441, 0.486, 15.532], [6.901, 7.437, 22.818], [7.208, 3.613, 16.299], [6.111, 10.27, 11.908], [10.27, 0.661, 19.136], [8.468, 0.239, 15.13], [10.402, 5.998, 21.294], [3.398, 4.624, 22.768], [8.655, 3.333, 22.391], [8.642, 4.782, 17.095], [5.153, 8.585, 22.388], [6.18, 3.532, 17.963], [1.653, 7.114, 21.002], [5.151, 1.868, 20.998], [5.152, 7.116, 21.0], [3.4, 9.874, 22.751], [8.906, 9.566, 13.194], [8.792, 6.583, 18.414], [9.744, 5.998, 13.42], [6.58, 5.716, 12.728], [7.453, 8.424, 17.925], [10.545, 5.762, 19.05], [10.4, 7.436, 22.817], [3.402, 5.997, 21.294], [4.485, 9.484, 17.013], [1.558, 1.214, 18.506], [7.9, 1.877, 15.999], [2.091, 7.778, 17.61], [6.901, 6.0, 21.292], [9.818, 5.366, 15.473], [10.406, 2.183, 22.811], [1.749, 10.491, 16.945], [8.652, 8.588, 22.389], [2.04, 1.779, 14.78], [8.657, 4.592, 20.812], [1.656, 1.868, 20.992], [1.648, 9.84, 20.804], [6.874, 0.726, 19.056], [6.904, 9.88, 22.76], [10.399, 3.466, 15.015], [5.157, 9.841, 20.805], [10.407, 4.626, 22.769], [0.439, 8.658, 16.929], [3.402, 2.18, 22.818], [3.609, 4.972, 17.053], [1.256, 3.032, 17.994], [5.148, 4.59, 20.812], [5.151, 3.333, 22.393], [2.186, 5.125, 10.642], [6.902, 4.627, 22.762], [5.078, 5.111, 18.682], [8.563, 10.024, 18.693], [1.798, 4.837, 18.47], [3.8, 3.442, 18.999], [8.651, 7.117, 21.0], [10.404, 0.749, 21.285], [6.902, 2.186, 22.814], [1.652, 8.584, 22.389], [6.902, 0.751, 21.286], [3.404, 7.434, 22.82], [10.401, 9.878, 22.76], [8.653, 1.868, 20.998], [3.317, 6.087, 19.268], [3.416, 0.697, 19.169], [1.655, 3.332, 22.39], [1.652, 4.588, 20.809], [9.033, 0.639, 12.105], [6.857, 9.799, 15.351], [1.238, 5.334, 16.302], [8.461, 6.016, 11.949], [9.548, 7.08, 16.544], [3.691, 8.37, 18.605], [0.644, 3.154, 10.54], [3.257, 9.234, 14.585], [10.246, 5.71, 10.258], [2.965, 4.838, 15.203], [6.952, 5.922, 19.147], [6.346, 6.94, 15.104]]}, "run_times": ["melt and quench of 2 cells with the learned potential PET-MAD, 64 runs (156 atoms): 1,996 to 5,693 s each on 4 vCPUs (AMD EPYC, Intel Xeon).", "r²SCAN relaxation, 128 runs (156 atoms): 351 to 2,498 s each on 16 vCPUs (AMD EPYC, Intel Xeon).", "HSE06 single point, 4 runs (156 atoms): 860 to 1,402 s each on 16 vCPUs (AMD EPYC, Intel Xeon)."]}